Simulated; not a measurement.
{"formula": "Sc3RhIn2AlGe2", "space_group": "Amm2", "property": "electric field gradients and quadrupole couplings", "method": {"name": "r²SCAN", "program": "dft", "known_error": "In our tests on 74 crystals, 83 quadrupole couplings of various elements lay typically 10% from the measured ones, and within 25% four times in five, though small ones can be far off."}, "notes": ["The gradients are for atoms at rest. Vzz is the tensor's principal value of largest size. A coupling is the size of eQVzz/h, for the isotope's tabulated quadrupole moment Q (Stone, IAEA, INDC(NDS)-0833, 2021). A site's number counts its element's sites in the structure's order.", "Spin–orbit coupling is left out, which can move the gradients at and beside In. In our tests it moved some heavy elements' by next to nothing, and Bi's in Bi₂Se₃ by over half."], "caution": "Some of these results are doubtful; see the notes after them.", "structure": {"cell": {"a": 4.102, "b": 12.113, "c": 6.858}, "sites": [["Sc", "2a", 0, 0, 0], ["Sc", "4d", 0, 0.2027, 0.376], ["Rh", "2a", 0, 0, 0.5549], ["In", "4e", 0.5, 0.1244, 0.7015], ["Al", "2b", 0.5, 0, 0.3408], ["Ge", "4e", 0.5, 0.1602, 0.0893]], "relaxed_in": "r²SCAN", "starting_structure": "a calculated one from the Open Quantum Materials Database"}, "values": {"sites": {"Sc1": {"Vzz_1e21_V_per_m2": 0.42, "asymmetry": 0.22, "isotope": "45Sc", "quadrupole_coupling_size_MHz": 2.25, "highest_NQR_line_MHz": 0.479}, "Sc2": {"Vzz_1e21_V_per_m2": -1.5, "asymmetry": 0.84, "isotope": "45Sc", "quadrupole_coupling_size_MHz": 7.98, "highest_NQR_line_MHz": 1.58}, "Rh": {"Vzz_1e21_V_per_m2": -4.38, "asymmetry": 0.08}, "In": {"Vzz_1e21_V_per_m2": -12.3, "asymmetry": 0.59, "isotope": "115In", "quadrupole_coupling_size_MHz": 230, "highest_NQR_line_MHz": 37.3}, "Al": {"Vzz_1e21_V_per_m2": -3.29, "asymmetry": 0.39, "Vzz_axis": "along a", "isotope": "27Al", "quadrupole_coupling_size_MHz": 11.7, "highest_NQR_line_MHz": 3.41}, "Ge": {"Vzz_1e21_V_per_m2": -6.99, "asymmetry": 0.34, "isotope": "73Ge", "quadrupole_coupling_size_MHz": 33.1, "highest_NQR_line_MHz": 5.47}}}, "ground_state": {"method": "r²SCAN", "program": "dft", "energy_above_hull_meV_per_atom": 45, "magnetic_order": "none"}, "notes_on_the_results": {"notes": ["By Löwdin's projections, Al's p orbital along the axis of Vzz holds 0.95 electrons, and the two across it 0.68 each on average. These counts move charge from anions to cations, so they compare only between sites with like neighbours, and to about 0.03 electron. In our tests such counts followed large changes of a gradient, but not always those of about 10%.", "At Sc1, Sc2, Rh, In and Ge, a coarser mesh of k-points may change the gradient by up to a quarter, or by 0.04 × 10²¹ V/m² where it is small.", "Where the asymmetry is near 1, Vzz's sign and axis say little."]}, "run_times": {"this_property": ["r²SCAN single point with electric field gradients, 2 runs (9 atoms): 23 s (1,080 k-points) and 38 s (2,448 k-points) on 16 vCPUs (AMD EPYC).", "r²SCAN single point (9 atoms, 480 k-points): 46 s on 4 vCPUs (AMD EPYC).", "Together these used 19 vCPU-minutes."]}}